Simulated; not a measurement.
{"series": "O₂ molecules in amorphous InGaZnO₄ (cooled at 3 K/ps)", "what_changes": "the site", "about": "These values are gathered from the members' own records, and the series may have further members that aren't given here. A pair of members is compared in the methods that have both. The methods disagree on it if two put it in opposite orders, each by more than any stated margin, and it's otherwise too close to tell if one is within that margin. Signs are counted likewise. A percentage is null where the mean size is within the margin. Agreement between methods doesn't show that they're right.", "quantities": [{"quantity": "the level (0/−2) from the conduction edge, in eV", "methods_and_checks": ["Plane-wave PAW DFT in our DFT code, in periodic amorphous cells of about 72 metal atoms that a learned potential quenched and r²SCAN relaxed. r²SCAN found the structures, and the hybrids are single points there. DD-PBE0 has 1/ε∞ of exact exchange, and HISS is a double range-separated hybrid. Each site is an O that was chosen beside its cell's widest void. \"HSE06, relaxed\" is no single point, but has each structure converged again in HSE06. At each charge DFT relaxed starting structures about the site. Where a first round of those gave a form of the wanted sort, with an even number of electrons, a learned potential proposed more. The lowest form of that sort was taken, which needn't be the lowest in the cell. Where hops were searched, it then settled, step by step, into any lower minimum that it reaches with its charge kept, either over less than 0.2 eV or, if that minimum is no hop away, by a way no higher than its lowest hop. The film wasn't annealed about it. The two added O stay bonded: as a molecule at 0, a superoxide at −1 and a peroxide at −2. Unlike other even forms, the molecule was relaxed with spin, as a triplet, and has to keep at least 1.4 of its spin of 2 on its own atoms. Two separate added O may lie lower, and so may the charge −4, as two oxide ions. The first starts lay within about 3.5 Å of the chosen O, and were followed wherever they relaxed to. No dispersion correction was added, which would lower a molecule's energy in the film. Its turning and rattling are treated as harmonic vibrations, which is crude in a wide void. A formation energy has the Fermi level at the same method's conduction edge, counts O from ½O₂ at rest, and has Kumagai and Oba's correction for a charge's images. A level (q/q′) is the Fermi level at which those charges' lowest forms tie. Unless they say otherwise, levels are counted from the same method's conduction edge in the perfect cell, with its atoms at rest, so a positive one is in the band. The valence edge is that cell's highest filled level, and a level under it means that the holes would rather be in the band. Two charges' forms may lie at different places, and what is calculated from both then includes the energy of that move. A site that has no such form, as one that traps nothing, has no value. At 30 sites of ten such defects in three compositions, r²SCAN's search was repeated with up to twice the starts and other random shakes. Of their 55 forms, 51 kept their energy within 0.05 eV. The other four differed by 0.3 to 0.5 eV (20 to 35% of r²SCAN's mean gap), two each way, so a search can miss a lower form. In cells four times as large, relaxed again in r²SCAN at the lower cutoff and with no new search, 55 formation energies moved by 0.13 eV, and 39 levels by 0.12 (root mean squares; both about 9% of that gap). Those of charged added O, of two holes and of two trapped electrons moved by up to 0.5. At the same structures, 16 r²SCAN levels differed in VASP by 0.04 eV, and 47 formation energies by 0.08 (root mean squares; 3 and 6% of that gap). From each method's conduction edge, 27 two-electron levels of added O, and of N, F or Cl in an O's place, lay on average 0.60 eV higher in r²SCAN than in the RPA with G₀W₀'s edge, and 0.42 higher in HSE06 (20 and 14% of G₀W₀'s gap). DD-PBE0's and HISS's differed from the RPA's by 2 and 4% of it (root mean squares). No energy or level of this defect in an amorphous film was compared with a measurement, so those and their trends with composition are unchecked. We found no sound measured energy of a peroxide of In, Ga or Zn. In crystals, the enthalpies of making Li₂O₂, SrO₂ and BaO₂ from their metals' oxides and O₂ were compared with measured ones, at 298 K and with r²SCAN's harmonic modes. HSE06's were too high by 0.29 eV for each added O (a root mean square; 49% of their size), which misses our bar of 0.2 eV, DD-PBE0's by 49%, HISS's by 41% and r²SCAN's by 27%. HSE06's changes between metals were off by 17% of the measured changes, within our bar of 50%. HSE06's gap of amorphous InGaZnO₄ is 21% under measured ones, and DD-PBE0's and HISS's are 8 to 9% over."], "members": [{"member": "cell 1, site 96", "r²SCAN": -0.52, "HSE06": -0.81, "DD-PBE0": -1.23, "HISS": -1.36, "HSE06, relaxed": -0.84}, {"member": "cell 2, site 127", "r²SCAN": -0.28, "HSE06": -0.48, "DD-PBE0": -0.88, "HISS": -0.87, "HSE06, relaxed": -0.51}, {"member": "cell 3, site 87", "r²SCAN": -0.45, "HSE06": -0.66, "DD-PBE0": -1.06, "HISS": -1.05, "HSE06, relaxed": -0.68}, {"member": "cell 4, site 124", "r²SCAN": -0.07, "HSE06": -0.26, "DD-PBE0": -0.65, "HISS": -0.68, "HSE06, relaxed": -0.28}, {"member": "cell 5, site 153", "r²SCAN": -0.33, "HSE06": -0.55, "DD-PBE0": -0.95, "HISS": -1.03, "HSE06, relaxed": -0.58}, {"member": "cell 6, site 103", "note": "Its charges' forms lie 4.0 Å apart.", "r²SCAN": -0.13, "HSE06": -0.29, "DD-PBE0": -0.68, "HISS": -0.68, "HSE06, relaxed": -0.31}, {"member": "cell 7, site 129", "note": "Its charges' forms lie 2.6 Å apart.", "r²SCAN": -0.4, "HSE06": -0.57, "DD-PBE0": -0.97, "HISS": -1.0, "HSE06, relaxed": -0.62}, {"member": "cell 8, site 78", "note": "Its charges' forms lie 5.9 Å apart.", "r²SCAN": -0.47, "HSE06": -0.72, "DD-PBE0": -1.12, "HISS": -1.19, "HSE06, relaxed": -0.74}], "agreement": {"margin": 0.05, "all methods": {"on_each_member's_sign": {"agree": 8, "disagree": 0}, "on_each_pair's_order": {"agree": 21, "disagree": 0, "too_close_to_tell": 7}}, "HSE06 against r²SCAN": {"on_each_member's_sign": {"agree": 8, "disagree": 0}, "on_each_pair's_order": {"agree": 22, "disagree": 0, "too_close_to_tell": 6}, "mean_difference": -0.211, "mean_absolute_difference_as_percent_of_the_mean_size": 63.8, "mean_absolute_difference_in_changes_between_members_as_percent_of_their_mean_size": 26.0}, "DD-PBE0 against r²SCAN": {"on_each_member's_sign": {"agree": 8, "disagree": 0}, "on_each_pair's_order": {"agree": 22, "disagree": 0, "too_close_to_tell": 6}, "mean_difference": -0.611, "mean_absolute_difference_as_percent_of_the_mean_size": 184.5, "mean_absolute_difference_in_changes_between_members_as_percent_of_their_mean_size": 30.4}, "HISS against r²SCAN": {"on_each_member's_sign": {"agree": 8, "disagree": 0}, "on_each_pair's_order": {"agree": 21, "disagree": 0, "too_close_to_tell": 7}, "mean_difference": -0.651, "mean_absolute_difference_as_percent_of_the_mean_size": 196.6, "mean_absolute_difference_in_changes_between_members_as_percent_of_their_mean_size": 55.1}, "HSE06, relaxed against r²SCAN": {"on_each_member's_sign": {"agree": 8, "disagree": 0}, "on_each_pair's_order": {"agree": 22, "disagree": 0, "too_close_to_tell": 6}, "mean_difference": -0.239, "mean_absolute_difference_as_percent_of_the_mean_size": 72.1, "mean_absolute_difference_in_changes_between_members_as_percent_of_their_mean_size": 25.2}}}, {"quantity": "the level (0/−1) from the conduction edge, in eV", "methods_and_checks": ["Plane-wave PAW DFT in our DFT code, in periodic amorphous cells of about 72 metal atoms that a learned potential quenched and r²SCAN relaxed. r²SCAN found the structures, and the hybrids are single points there. DD-PBE0 has 1/ε∞ of exact exchange, and HISS is a double range-separated hybrid. Each site is an O that was chosen beside its cell's widest void. \"HSE06, relaxed\" is no single point, but has each structure converged again in HSE06. At each charge DFT relaxed starting structures about the site. Where a first round of those gave a form of the wanted sort, with an even number of electrons, a learned potential proposed more. The lowest form of that sort was taken, which needn't be the lowest in the cell. Where hops were searched, it then settled, step by step, into any lower minimum that it reaches with its charge kept, either over less than 0.2 eV or, if that minimum is no hop away, by a way no higher than its lowest hop. The film wasn't annealed about it. The two added O stay bonded: as a molecule at 0, a superoxide at −1 and a peroxide at −2. Unlike other even forms, the molecule was relaxed with spin, as a triplet, and has to keep at least 1.4 of its spin of 2 on its own atoms. Two separate added O may lie lower, and so may the charge −4, as two oxide ions. The first starts lay within about 3.5 Å of the chosen O, and were followed wherever they relaxed to. No dispersion correction was added, which would lower a molecule's energy in the film. Its turning and rattling are treated as harmonic vibrations, which is crude in a wide void. A formation energy has the Fermi level at the same method's conduction edge, counts O from ½O₂ at rest, and has Kumagai and Oba's correction for a charge's images. A level (q/q′) is the Fermi level at which those charges' lowest forms tie. Unless they say otherwise, levels are counted from the same method's conduction edge in the perfect cell, with its atoms at rest, so a positive one is in the band. The valence edge is that cell's highest filled level, and a level under it means that the holes would rather be in the band. Two charges' forms may lie at different places, and what is calculated from both then includes the energy of that move. A site that has no such form, as one that traps nothing, has no value. At 30 sites of ten such defects in three compositions, r²SCAN's search was repeated with up to twice the starts and other random shakes. Of their 55 forms, 51 kept their energy within 0.05 eV. The other four differed by 0.3 to 0.5 eV (20 to 35% of r²SCAN's mean gap), two each way, so a search can miss a lower form. In cells four times as large, relaxed again in r²SCAN at the lower cutoff and with no new search, 55 formation energies moved by 0.13 eV, and 39 levels by 0.12 (root mean squares; both about 9% of that gap). Those of charged added O, of two holes and of two trapped electrons moved by up to 0.5. At the same structures, 16 r²SCAN levels differed in VASP by 0.04 eV, and 47 formation energies by 0.08 (root mean squares; 3 and 6% of that gap). From each method's conduction edge, 27 two-electron levels of added O, and of N, F or Cl in an O's place, lay on average 0.60 eV higher in r²SCAN than in the RPA with G₀W₀'s edge, and 0.42 higher in HSE06 (20 and 14% of G₀W₀'s gap). DD-PBE0's and HISS's differed from the RPA's by 2 and 4% of it (root mean squares). No energy or level of this defect in an amorphous film was compared with a measurement, so those and their trends with composition are unchecked. We found no sound measured energy of a peroxide of In, Ga or Zn. In crystals, the enthalpies of making Li₂O₂, SrO₂ and BaO₂ from their metals' oxides and O₂ were compared with measured ones, at 298 K and with r²SCAN's harmonic modes. HSE06's were too high by 0.29 eV for each added O (a root mean square; 49% of their size), which misses our bar of 0.2 eV, DD-PBE0's by 49%, HISS's by 41% and r²SCAN's by 27%. HSE06's changes between metals were off by 17% of the measured changes, within our bar of 50%. HSE06's gap of amorphous InGaZnO₄ is 21% under measured ones, and DD-PBE0's and HISS's are 8 to 9% over."], "members": [{"member": "cell 1, site 96", "r²SCAN": -0.65, "HSE06": -0.96, "DD-PBE0": -1.38, "HISS": -1.49, "HSE06, relaxed": -0.98}, {"member": "cell 2, site 127", "r²SCAN": -0.36, "HSE06": -0.6, "DD-PBE0": -1.0, "HISS": -1.02, "HSE06, relaxed": -0.63}, {"member": "cell 3, site 87", "r²SCAN": -0.47, "HSE06": -0.74, "DD-PBE0": -1.15, "HISS": -1.19, "HSE06, relaxed": -0.75}, {"member": "cell 4, site 124", "r²SCAN": -0.17, "HSE06": -0.38, "DD-PBE0": -0.78, "HISS": -0.82, "HSE06, relaxed": -0.41}, {"member": "cell 5, site 153", "r²SCAN": -0.5, "HSE06": -0.71, "DD-PBE0": -1.11, "HISS": -1.25, "HSE06, relaxed": -0.74}, {"member": "cell 6, site 103", "note": "Its charges' forms lie 4.0 Å apart.", "r²SCAN": -0.34, "HSE06": -0.44, "DD-PBE0": -0.82, "HISS": -0.77, "HSE06, relaxed": -0.46}, {"member": "cell 7, site 129", "note": "Its charges' forms lie 4.0 Å apart.", "r²SCAN": -0.27, "HSE06": -0.4, "DD-PBE0": -0.79, "HISS": -0.79, "HSE06, relaxed": -0.47}, {"member": "cell 8, site 78", "r²SCAN": -0.7, "HSE06": -0.98, "DD-PBE0": -1.39, "HISS": -1.46, "HSE06, relaxed": -0.99}], "agreement": {"margin": 0.05, "all methods": {"on_each_member's_sign": {"agree": 8, "disagree": 0}, "on_each_pair's_order": {"agree": 22, "disagree": 0, "too_close_to_tell": 6}}, "HSE06 against r²SCAN": {"on_each_member's_sign": {"agree": 8, "disagree": 0}, "on_each_pair's_order": {"agree": 23, "disagree": 0, "too_close_to_tell": 5}, "mean_difference": -0.219, "mean_absolute_difference_as_percent_of_the_mean_size": 50.6, "mean_absolute_difference_in_changes_between_members_as_percent_of_their_mean_size": 39.2}, "DD-PBE0 against r²SCAN": {"on_each_member's_sign": {"agree": 8, "disagree": 0}, "on_each_pair's_order": {"agree": 22, "disagree": 0, "too_close_to_tell": 6}, "mean_difference": -0.62, "mean_absolute_difference_as_percent_of_the_mean_size": 143.4, "mean_absolute_difference_in_changes_between_members_as_percent_of_their_mean_size": 45.8}, "HISS against r²SCAN": {"on_each_member's_sign": {"agree": 8, "disagree": 0}, "on_each_pair's_order": {"agree": 22, "disagree": 0, "too_close_to_tell": 6}, "mean_difference": -0.666, "mean_absolute_difference_as_percent_of_the_mean_size": 154.0, "mean_absolute_difference_in_changes_between_members_as_percent_of_their_mean_size": 71.5}, "HSE06, relaxed against r²SCAN": {"on_each_member's_sign": {"agree": 8, "disagree": 0}, "on_each_pair's_order": {"agree": 23, "disagree": 0, "too_close_to_tell": 5}, "mean_difference": -0.246, "mean_absolute_difference_as_percent_of_the_mean_size": 56.9, "mean_absolute_difference_in_changes_between_members_as_percent_of_their_mean_size": 33.4}}}, {"quantity": "the level (−1/−2) from the conduction edge, in eV", "methods_and_checks": ["Plane-wave PAW DFT in our DFT code, in periodic amorphous cells of about 72 metal atoms that a learned potential quenched and r²SCAN relaxed. r²SCAN found the structures, and the hybrids are single points there. DD-PBE0 has 1/ε∞ of exact exchange, and HISS is a double range-separated hybrid. Each site is an O that was chosen beside its cell's widest void. \"HSE06, relaxed\" is no single point, but has each structure converged again in HSE06. At each charge DFT relaxed starting structures about the site. Where a first round of those gave a form of the wanted sort, with an even number of electrons, a learned potential proposed more. The lowest form of that sort was taken, which needn't be the lowest in the cell. Where hops were searched, it then settled, step by step, into any lower minimum that it reaches with its charge kept, either over less than 0.2 eV or, if that minimum is no hop away, by a way no higher than its lowest hop. The film wasn't annealed about it. The two added O stay bonded: as a molecule at 0, a superoxide at −1 and a peroxide at −2. Unlike other even forms, the molecule was relaxed with spin, as a triplet, and has to keep at least 1.4 of its spin of 2 on its own atoms. Two separate added O may lie lower, and so may the charge −4, as two oxide ions. The first starts lay within about 3.5 Å of the chosen O, and were followed wherever they relaxed to. No dispersion correction was added, which would lower a molecule's energy in the film. Its turning and rattling are treated as harmonic vibrations, which is crude in a wide void. A formation energy has the Fermi level at the same method's conduction edge, counts O from ½O₂ at rest, and has Kumagai and Oba's correction for a charge's images. A level (q/q′) is the Fermi level at which those charges' lowest forms tie. Unless they say otherwise, levels are counted from the same method's conduction edge in the perfect cell, with its atoms at rest, so a positive one is in the band. The valence edge is that cell's highest filled level, and a level under it means that the holes would rather be in the band. Two charges' forms may lie at different places, and what is calculated from both then includes the energy of that move. A site that has no such form, as one that traps nothing, has no value. At 30 sites of ten such defects in three compositions, r²SCAN's search was repeated with up to twice the starts and other random shakes. Of their 55 forms, 51 kept their energy within 0.05 eV. The other four differed by 0.3 to 0.5 eV (20 to 35% of r²SCAN's mean gap), two each way, so a search can miss a lower form. In cells four times as large, relaxed again in r²SCAN at the lower cutoff and with no new search, 55 formation energies moved by 0.13 eV, and 39 levels by 0.12 (root mean squares; both about 9% of that gap). Those of charged added O, of two holes and of two trapped electrons moved by up to 0.5. At the same structures, 16 r²SCAN levels differed in VASP by 0.04 eV, and 47 formation energies by 0.08 (root mean squares; 3 and 6% of that gap). From each method's conduction edge, 27 two-electron levels of added O, and of N, F or Cl in an O's place, lay on average 0.60 eV higher in r²SCAN than in the RPA with G₀W₀'s edge, and 0.42 higher in HSE06 (20 and 14% of G₀W₀'s gap). DD-PBE0's and HISS's differed from the RPA's by 2 and 4% of it (root mean squares). No energy or level of this defect in an amorphous film was compared with a measurement, so those and their trends with composition are unchecked. We found no sound measured energy of a peroxide of In, Ga or Zn. In crystals, the enthalpies of making Li₂O₂, SrO₂ and BaO₂ from their metals' oxides and O₂ were compared with measured ones, at 298 K and with r²SCAN's harmonic modes. HSE06's were too high by 0.29 eV for each added O (a root mean square; 49% of their size), which misses our bar of 0.2 eV, DD-PBE0's by 49%, HISS's by 41% and r²SCAN's by 27%. HSE06's changes between metals were off by 17% of the measured changes, within our bar of 50%. HSE06's gap of amorphous InGaZnO₄ is 21% under measured ones, and DD-PBE0's and HISS's are 8 to 9% over."], "members": [{"member": "cell 1, site 96", "r²SCAN": -0.39, "HSE06": -0.66, "DD-PBE0": -1.08, "HISS": -1.22, "HSE06, relaxed": -0.7}, {"member": "cell 2, site 127", "r²SCAN": -0.19, "HSE06": -0.35, "DD-PBE0": -0.75, "HISS": -0.72, "HSE06, relaxed": -0.38}, {"member": "cell 3, site 87", "r²SCAN": -0.43, "HSE06": -0.58, "DD-PBE0": -0.97, "HISS": -0.91, "HSE06, relaxed": -0.61}, {"member": "cell 4, site 124", "r²SCAN": 0.04, "HSE06": -0.13, "DD-PBE0": -0.53, "HISS": -0.53, "HSE06, relaxed": -0.16}, {"member": "cell 5, site 153", "r²SCAN": -0.16, "HSE06": -0.39, "DD-PBE0": -0.79, "HISS": -0.82, "HSE06, relaxed": -0.41}, {"member": "cell 6, site 103", "r²SCAN": 0.08, "HSE06": -0.13, "DD-PBE0": -0.54, "HISS": -0.59, "HSE06, relaxed": -0.16}, {"member": "cell 7, site 129", "r²SCAN": -0.52, "HSE06": -0.75, "DD-PBE0": -1.15, "HISS": -1.2, "HSE06, relaxed": -0.78}, {"member": "cell 8, site 78", "note": "Its charges' forms lie 5.9 Å apart.", "r²SCAN": -0.24, "HSE06": -0.45, "DD-PBE0": -0.86, "HISS": -0.92, "HSE06, relaxed": -0.49}], "agreement": {"margin": 0.05, "all methods": {"on_each_member's_sign": {"agree": 6, "disagree": 1, "too_close_to_tell": 1}, "on_each_pair's_order": {"agree": 22, "disagree": 0, "too_close_to_tell": 6}}, "HSE06 against r²SCAN": {"on_each_member's_sign": {"agree": 6, "disagree": 1, "too_close_to_tell": 1}, "on_each_pair's_order": {"agree": 24, "disagree": 0, "too_close_to_tell": 4}, "mean_difference": -0.204, "mean_absolute_difference_as_percent_of_the_mean_size": 79.5, "mean_absolute_difference_in_changes_between_members_as_percent_of_their_mean_size": 18.8}, "DD-PBE0 against r²SCAN": {"on_each_member's_sign": {"agree": 6, "disagree": 1, "too_close_to_tell": 1}, "on_each_pair's_order": {"agree": 24, "disagree": 0, "too_close_to_tell": 4}, "mean_difference": -0.608, "mean_absolute_difference_as_percent_of_the_mean_size": 237.1, "mean_absolute_difference_in_changes_between_members_as_percent_of_their_mean_size": 21.7}, "HISS against r²SCAN": {"on_each_member's_sign": {"agree": 6, "disagree": 1, "too_close_to_tell": 1}, "on_each_pair's_order": {"agree": 22, "disagree": 0, "too_close_to_tell": 6}, "mean_difference": -0.637, "mean_absolute_difference_as_percent_of_the_mean_size": 248.8, "mean_absolute_difference_in_changes_between_members_as_percent_of_their_mean_size": 48.6}, "HSE06, relaxed against r²SCAN": {"on_each_member's_sign": {"agree": 6, "disagree": 1, "too_close_to_tell": 1}, "on_each_pair's_order": {"agree": 24, "disagree": 0, "too_close_to_tell": 4}, "mean_difference": -0.235, "mean_absolute_difference_as_percent_of_the_mean_size": 91.7, "mean_absolute_difference_in_changes_between_members_as_percent_of_their_mean_size": 19.5}}}, {"quantity": "the correlation energy U, which is the second electron's level less the first's, in eV", "methods_and_checks": ["Plane-wave PAW DFT in our DFT code, in periodic amorphous cells of about 72 metal atoms that a learned potential quenched and r²SCAN relaxed. r²SCAN found the structures, and the hybrids are single points there. DD-PBE0 has 1/ε∞ of exact exchange, and HISS is a double range-separated hybrid. Each site is an O that was chosen beside its cell's widest void. \"HSE06, relaxed\" is no single point, but has each structure converged again in HSE06. At each charge DFT relaxed starting structures about the site. Where a first round of those gave a form of the wanted sort, with an even number of electrons, a learned potential proposed more. The lowest form of that sort was taken, which needn't be the lowest in the cell. Where hops were searched, it then settled, step by step, into any lower minimum that it reaches with its charge kept, either over less than 0.2 eV or, if that minimum is no hop away, by a way no higher than its lowest hop. The film wasn't annealed about it. The two added O stay bonded: as a molecule at 0, a superoxide at −1 and a peroxide at −2. Unlike other even forms, the molecule was relaxed with spin, as a triplet, and has to keep at least 1.4 of its spin of 2 on its own atoms. Two separate added O may lie lower, and so may the charge −4, as two oxide ions. The first starts lay within about 3.5 Å of the chosen O, and were followed wherever they relaxed to. No dispersion correction was added, which would lower a molecule's energy in the film. Its turning and rattling are treated as harmonic vibrations, which is crude in a wide void. A formation energy has the Fermi level at the same method's conduction edge, counts O from ½O₂ at rest, and has Kumagai and Oba's correction for a charge's images. A level (q/q′) is the Fermi level at which those charges' lowest forms tie. Unless they say otherwise, levels are counted from the same method's conduction edge in the perfect cell, with its atoms at rest, so a positive one is in the band. The valence edge is that cell's highest filled level, and a level under it means that the holes would rather be in the band. Two charges' forms may lie at different places, and what is calculated from both then includes the energy of that move. A site that has no such form, as one that traps nothing, has no value. At 30 sites of ten such defects in three compositions, r²SCAN's search was repeated with up to twice the starts and other random shakes. Of their 55 forms, 51 kept their energy within 0.05 eV. The other four differed by 0.3 to 0.5 eV (20 to 35% of r²SCAN's mean gap), two each way, so a search can miss a lower form. In cells four times as large, relaxed again in r²SCAN at the lower cutoff and with no new search, 55 formation energies moved by 0.13 eV, and 39 levels by 0.12 (root mean squares; both about 9% of that gap). Those of charged added O, of two holes and of two trapped electrons moved by up to 0.5. At the same structures, 16 r²SCAN levels differed in VASP by 0.04 eV, and 47 formation energies by 0.08 (root mean squares; 3 and 6% of that gap). From each method's conduction edge, 27 two-electron levels of added O, and of N, F or Cl in an O's place, lay on average 0.60 eV higher in r²SCAN than in the RPA with G₀W₀'s edge, and 0.42 higher in HSE06 (20 and 14% of G₀W₀'s gap). DD-PBE0's and HISS's differed from the RPA's by 2 and 4% of it (root mean squares). No energy or level of this defect in an amorphous film was compared with a measurement, so those and their trends with composition are unchecked. We found no sound measured energy of a peroxide of In, Ga or Zn. In crystals, the enthalpies of making Li₂O₂, SrO₂ and BaO₂ from their metals' oxides and O₂ were compared with measured ones, at 298 K and with r²SCAN's harmonic modes. HSE06's were too high by 0.29 eV for each added O (a root mean square; 49% of their size), which misses our bar of 0.2 eV, DD-PBE0's by 49%, HISS's by 41% and r²SCAN's by 27%. HSE06's changes between metals were off by 17% of the measured changes, within our bar of 50%. HSE06's gap of amorphous InGaZnO₄ is 21% under measured ones, and DD-PBE0's and HISS's are 8 to 9% over."], "members": [{"member": "cell 1, site 96", "r²SCAN": 0.26, "HSE06": 0.3, "DD-PBE0": 0.29, "HISS": 0.27, "HSE06, relaxed": 0.29}, {"member": "cell 2, site 127", "r²SCAN": 0.17, "HSE06": 0.25, "DD-PBE0": 0.26, "HISS": 0.3, "HSE06, relaxed": 0.25}, {"member": "cell 3, site 87", "r²SCAN": 0.04, "HSE06": 0.16, "DD-PBE0": 0.18, "HISS": 0.28, "HSE06, relaxed": 0.14}, {"member": "cell 4, site 124", "r²SCAN": 0.2, "HSE06": 0.25, "DD-PBE0": 0.25, "HISS": 0.29, "HSE06, relaxed": 0.25}, {"member": "cell 5, site 153", "r²SCAN": 0.34, "HSE06": 0.31, "DD-PBE0": 0.32, "HISS": 0.42, "HSE06, relaxed": 0.33}, {"member": "cell 6, site 103", "note": "Its charges' forms lie up to 4.0 Å apart.", "r²SCAN": 0.43, "HSE06": 0.3, "DD-PBE0": 0.28, "HISS": 0.18, "HSE06, relaxed": 0.3}, {"member": "cell 7, site 129", "note": "Its charges' forms lie up to 4.0 Å apart.", "r²SCAN": -0.25, "HSE06": -0.35, "DD-PBE0": -0.35, "HISS": -0.4, "HSE06, relaxed": -0.31}, {"member": "cell 8, site 78", "note": "Its charges' forms lie up to 5.9 Å apart.", "r²SCAN": 0.45, "HSE06": 0.53, "DD-PBE0": 0.53, "HISS": 0.55, "HSE06, relaxed": 0.5}], "agreement": {"margin": 0.05, "all methods": {"on_each_member's_sign": {"agree": 7, "disagree": 0, "too_close_to_tell": 1}, "on_each_pair's_order": {"agree": 15, "disagree": 5, "too_close_to_tell": 8}}, "HSE06 against r²SCAN": {"on_each_member's_sign": {"agree": 7, "disagree": 0, "too_close_to_tell": 1}, "on_each_pair's_order": {"agree": 19, "disagree": 0, "too_close_to_tell": 9}, "mean_difference": 0.0137, "mean_absolute_difference_as_percent_of_the_mean_size": 29.4, "mean_absolute_difference_in_changes_between_members_as_percent_of_their_mean_size": 40.3}, "DD-PBE0 against r²SCAN": {"on_each_member's_sign": {"agree": 7, "disagree": 0, "too_close_to_tell": 1}, "on_each_pair's_order": {"agree": 19, "disagree": 0, "too_close_to_tell": 9}, "mean_difference": 0.015, "mean_absolute_difference_as_percent_of_the_mean_size": 30.8, "mean_absolute_difference_in_changes_between_members_as_percent_of_their_mean_size": 44.5}, "HISS against r²SCAN": {"on_each_member's_sign": {"agree": 7, "disagree": 0, "too_close_to_tell": 1}, "on_each_pair's_order": {"agree": 16, "disagree": 5, "too_close_to_tell": 7}, "mean_difference": 0.0312, "mean_absolute_difference_as_percent_of_the_mean_size": 49.1, "mean_absolute_difference_in_changes_between_members_as_percent_of_their_mean_size": 68.9}, "HSE06, relaxed against r²SCAN": {"on_each_member's_sign": {"agree": 7, "disagree": 0, "too_close_to_tell": 1}, "on_each_pair's_order": {"agree": 19, "disagree": 0, "too_close_to_tell": 9}, "mean_difference": 0.0137, "mean_absolute_difference_as_percent_of_the_mean_size": 23.8, "mean_absolute_difference_in_changes_between_members_as_percent_of_their_mean_size": 33.8}}}, {"quantity": "the formation energy at charge 0, in eV", "methods_and_checks": ["Plane-wave PAW DFT in our DFT code, in periodic amorphous cells of about 72 metal atoms that a learned potential quenched and r²SCAN relaxed. r²SCAN found the structures, and the hybrids are single points there. DD-PBE0 has 1/ε∞ of exact exchange, and HISS is a double range-separated hybrid. Each site is an O that was chosen beside its cell's widest void. \"HSE06, relaxed\" is no single point, but has each structure converged again in HSE06. At each charge DFT relaxed starting structures about the site. Where a first round of those gave a form of the wanted sort, with an even number of electrons, a learned potential proposed more. The lowest form of that sort was taken, which needn't be the lowest in the cell. Where hops were searched, it then settled, step by step, into any lower minimum that it reaches with its charge kept, either over less than 0.2 eV or, if that minimum is no hop away, by a way no higher than its lowest hop. The film wasn't annealed about it. The two added O stay bonded: as a molecule at 0, a superoxide at −1 and a peroxide at −2. Unlike other even forms, the molecule was relaxed with spin, as a triplet, and has to keep at least 1.4 of its spin of 2 on its own atoms. Two separate added O may lie lower, and so may the charge −4, as two oxide ions. The first starts lay within about 3.5 Å of the chosen O, and were followed wherever they relaxed to. No dispersion correction was added, which would lower a molecule's energy in the film. Its turning and rattling are treated as harmonic vibrations, which is crude in a wide void. A formation energy has the Fermi level at the same method's conduction edge, counts O from ½O₂ at rest, and has Kumagai and Oba's correction for a charge's images. A level (q/q′) is the Fermi level at which those charges' lowest forms tie. Unless they say otherwise, levels are counted from the same method's conduction edge in the perfect cell, with its atoms at rest, so a positive one is in the band. The valence edge is that cell's highest filled level, and a level under it means that the holes would rather be in the band. Two charges' forms may lie at different places, and what is calculated from both then includes the energy of that move. A site that has no such form, as one that traps nothing, has no value. At 30 sites of ten such defects in three compositions, r²SCAN's search was repeated with up to twice the starts and other random shakes. Of their 55 forms, 51 kept their energy within 0.05 eV. The other four differed by 0.3 to 0.5 eV (20 to 35% of r²SCAN's mean gap), two each way, so a search can miss a lower form. In cells four times as large, relaxed again in r²SCAN at the lower cutoff and with no new search, 55 formation energies moved by 0.13 eV, and 39 levels by 0.12 (root mean squares; both about 9% of that gap). Those of charged added O, of two holes and of two trapped electrons moved by up to 0.5. At the same structures, 16 r²SCAN levels differed in VASP by 0.04 eV, and 47 formation energies by 0.08 (root mean squares; 3 and 6% of that gap). From each method's conduction edge, 27 two-electron levels of added O, and of N, F or Cl in an O's place, lay on average 0.60 eV higher in r²SCAN than in the RPA with G₀W₀'s edge, and 0.42 higher in HSE06 (20 and 14% of G₀W₀'s gap). DD-PBE0's and HISS's differed from the RPA's by 2 and 4% of it (root mean squares). No energy or level of this defect in an amorphous film was compared with a measurement, so those and their trends with composition are unchecked. We found no sound measured energy of a peroxide of In, Ga or Zn. In crystals, the enthalpies of making Li₂O₂, SrO₂ and BaO₂ from their metals' oxides and O₂ were compared with measured ones, at 298 K and with r²SCAN's harmonic modes. HSE06's were too high by 0.29 eV for each added O (a root mean square; 49% of their size), which misses our bar of 0.2 eV, DD-PBE0's by 49%, HISS's by 41% and r²SCAN's by 27%. HSE06's changes between metals were off by 17% of the measured changes, within our bar of 50%. HSE06's gap of amorphous InGaZnO₄ is 21% under measured ones, and DD-PBE0's and HISS's are 8 to 9% over."], "members": [{"member": "cell 1, site 96", "r²SCAN": 0.77, "HSE06": 1.28, "DD-PBE0": 1.25, "HISS": 1.17, "HSE06, relaxed": 1.25}, {"member": "cell 2, site 127", "r²SCAN": 0.45, "HSE06": 0.9, "DD-PBE0": 0.89, "HISS": 0.84, "HSE06, relaxed": 0.89}, {"member": "cell 3, site 87", "r²SCAN": 0.65, "HSE06": 1.13, "DD-PBE0": 1.09, "HISS": 0.93, "HSE06, relaxed": 1.1}, {"member": "cell 4, site 124", "r²SCAN": 0.67, "HSE06": 1.14, "DD-PBE0": 1.12, "HISS": 1.08, "HSE06, relaxed": 1.13}, {"member": "cell 5, site 153", "r²SCAN": 0.85, "HSE06": 1.32, "DD-PBE0": 1.29, "HISS": 1.25, "HSE06, relaxed": 1.3}, {"member": "cell 6, site 103", "r²SCAN": 0.51, "HSE06": 0.8, "DD-PBE0": 0.74, "HISS": 0.51, "HSE06, relaxed": 0.78}, {"member": "cell 7, site 129", "r²SCAN": 0.79, "HSE06": 1.22, "DD-PBE0": 1.19, "HISS": 1.11, "HSE06, relaxed": 1.22}, {"member": "cell 8, site 78", "r²SCAN": 0.85, "HSE06": 1.37, "DD-PBE0": 1.34, "HISS": 1.26, "HSE06, relaxed": 1.34}], "agreement": {"margin": 0.05, "all methods": {"on_each_member's_sign": {"agree": 8, "disagree": 0}, "on_each_pair's_order": {"agree": 22, "disagree": 1, "too_close_to_tell": 5}}, "HSE06 against r²SCAN": {"on_each_member's_sign": {"agree": 8, "disagree": 0}, "on_each_pair's_order": {"agree": 23, "disagree": 1, "too_close_to_tell": 4}, "mean_difference": 0.453, "mean_absolute_difference_as_percent_of_the_mean_size": 65.3, "mean_absolute_difference_in_changes_between_members_as_percent_of_their_mean_size": 41.8}, "DD-PBE0 against r²SCAN": {"on_each_member's_sign": {"agree": 8, "disagree": 0}, "on_each_pair's_order": {"agree": 23, "disagree": 1, "too_close_to_tell": 4}, "mean_difference": 0.421, "mean_absolute_difference_as_percent_of_the_mean_size": 60.8, "mean_absolute_difference_in_changes_between_members_as_percent_of_their_mean_size": 44.8}, "HISS against r²SCAN": {"on_each_member's_sign": {"agree": 8, "disagree": 0}, "on_each_pair's_order": {"agree": 23, "disagree": 1, "too_close_to_tell": 4}, "mean_difference": 0.326, "mean_absolute_difference_as_percent_of_the_mean_size": 47.1, "mean_absolute_difference_in_changes_between_members_as_percent_of_their_mean_size": 75.1}, "HSE06, relaxed against r²SCAN": {"on_each_member's_sign": {"agree": 8, "disagree": 0}, "on_each_pair's_order": {"agree": 23, "disagree": 1, "too_close_to_tell": 4}, "mean_difference": 0.434, "mean_absolute_difference_as_percent_of_the_mean_size": 62.6, "mean_absolute_difference_in_changes_between_members_as_percent_of_their_mean_size": 36.9}}}, {"quantity": "the formation energy at charge −1, in eV", "methods_and_checks": ["Plane-wave PAW DFT in our DFT code, in periodic amorphous cells of about 72 metal atoms that a learned potential quenched and r²SCAN relaxed. r²SCAN found the structures, and the hybrids are single points there. DD-PBE0 has 1/ε∞ of exact exchange, and HISS is a double range-separated hybrid. Each site is an O that was chosen beside its cell's widest void. \"HSE06, relaxed\" is no single point, but has each structure converged again in HSE06. At each charge DFT relaxed starting structures about the site. Where a first round of those gave a form of the wanted sort, with an even number of electrons, a learned potential proposed more. The lowest form of that sort was taken, which needn't be the lowest in the cell. Where hops were searched, it then settled, step by step, into any lower minimum that it reaches with its charge kept, either over less than 0.2 eV or, if that minimum is no hop away, by a way no higher than its lowest hop. The film wasn't annealed about it. The two added O stay bonded: as a molecule at 0, a superoxide at −1 and a peroxide at −2. Unlike other even forms, the molecule was relaxed with spin, as a triplet, and has to keep at least 1.4 of its spin of 2 on its own atoms. Two separate added O may lie lower, and so may the charge −4, as two oxide ions. The first starts lay within about 3.5 Å of the chosen O, and were followed wherever they relaxed to. No dispersion correction was added, which would lower a molecule's energy in the film. Its turning and rattling are treated as harmonic vibrations, which is crude in a wide void. A formation energy has the Fermi level at the same method's conduction edge, counts O from ½O₂ at rest, and has Kumagai and Oba's correction for a charge's images. A level (q/q′) is the Fermi level at which those charges' lowest forms tie. Unless they say otherwise, levels are counted from the same method's conduction edge in the perfect cell, with its atoms at rest, so a positive one is in the band. The valence edge is that cell's highest filled level, and a level under it means that the holes would rather be in the band. Two charges' forms may lie at different places, and what is calculated from both then includes the energy of that move. A site that has no such form, as one that traps nothing, has no value. At 30 sites of ten such defects in three compositions, r²SCAN's search was repeated with up to twice the starts and other random shakes. Of their 55 forms, 51 kept their energy within 0.05 eV. The other four differed by 0.3 to 0.5 eV (20 to 35% of r²SCAN's mean gap), two each way, so a search can miss a lower form. In cells four times as large, relaxed again in r²SCAN at the lower cutoff and with no new search, 55 formation energies moved by 0.13 eV, and 39 levels by 0.12 (root mean squares; both about 9% of that gap). Those of charged added O, of two holes and of two trapped electrons moved by up to 0.5. At the same structures, 16 r²SCAN levels differed in VASP by 0.04 eV, and 47 formation energies by 0.08 (root mean squares; 3 and 6% of that gap). From each method's conduction edge, 27 two-electron levels of added O, and of N, F or Cl in an O's place, lay on average 0.60 eV higher in r²SCAN than in the RPA with G₀W₀'s edge, and 0.42 higher in HSE06 (20 and 14% of G₀W₀'s gap). DD-PBE0's and HISS's differed from the RPA's by 2 and 4% of it (root mean squares). No energy or level of this defect in an amorphous film was compared with a measurement, so those and their trends with composition are unchecked. We found no sound measured energy of a peroxide of In, Ga or Zn. In crystals, the enthalpies of making Li₂O₂, SrO₂ and BaO₂ from their metals' oxides and O₂ were compared with measured ones, at 298 K and with r²SCAN's harmonic modes. HSE06's were too high by 0.29 eV for each added O (a root mean square; 49% of their size), which misses our bar of 0.2 eV, DD-PBE0's by 49%, HISS's by 41% and r²SCAN's by 27%. HSE06's changes between metals were off by 17% of the measured changes, within our bar of 50%. HSE06's gap of amorphous InGaZnO₄ is 21% under measured ones, and DD-PBE0's and HISS's are 8 to 9% over."], "members": [{"member": "cell 1, site 96", "r²SCAN": 0.12, "HSE06": 0.32, "DD-PBE0": -0.12, "HISS": -0.32, "HSE06, relaxed": 0.26}, {"member": "cell 2, site 127", "r²SCAN": 0.09, "HSE06": 0.3, "DD-PBE0": -0.12, "HISS": -0.18, "HSE06, relaxed": 0.26}, {"member": "cell 3, site 87", "r²SCAN": 0.18, "HSE06": 0.4, "DD-PBE0": -0.05, "HISS": -0.25, "HSE06, relaxed": 0.34}, {"member": "cell 4, site 124", "r²SCAN": 0.5, "HSE06": 0.76, "DD-PBE0": 0.34, "HISS": 0.26, "HSE06, relaxed": 0.72}, {"member": "cell 5, site 153", "r²SCAN": 0.36, "HSE06": 0.61, "DD-PBE0": 0.18, "HISS": 0.0, "HSE06, relaxed": 0.56}, {"member": "cell 6, site 103", "r²SCAN": 0.16, "HSE06": 0.36, "DD-PBE0": -0.08, "HISS": -0.26, "HSE06, relaxed": 0.32}, {"member": "cell 7, site 129", "r²SCAN": 0.52, "HSE06": 0.82, "DD-PBE0": 0.4, "HISS": 0.31, "HSE06, relaxed": 0.75}, {"member": "cell 8, site 78", "r²SCAN": 0.15, "HSE06": 0.39, "DD-PBE0": -0.05, "HISS": -0.2, "HSE06, relaxed": 0.35}], "agreement": {"margin": 0.05, "all methods": {"on_each_member's_sign": {"agree": 2, "disagree": 5, "too_close_to_tell": 1}, "on_each_pair's_order": {"agree": 18, "disagree": 2, "too_close_to_tell": 8}}, "HSE06 against r²SCAN": {"on_each_member's_sign": {"agree": 8, "disagree": 0}, "on_each_pair's_order": {"agree": 21, "disagree": 0, "too_close_to_tell": 7}, "mean_difference": 0.235, "mean_absolute_difference_as_percent_of_the_mean_size": 90.4, "mean_absolute_difference_in_changes_between_members_as_percent_of_their_mean_size": 20.5}, "DD-PBE0 against r²SCAN": {"on_each_member's_sign": {"agree": 3, "disagree": 3, "too_close_to_tell": 2}, "on_each_pair's_order": {"agree": 20, "disagree": 0, "too_close_to_tell": 8}, "mean_difference": -0.197, "mean_absolute_difference_as_percent_of_the_mean_size": 76.0, "mean_absolute_difference_in_changes_between_members_as_percent_of_their_mean_size": 25.2}, "HISS against r²SCAN": {"on_each_member's_sign": {"agree": 2, "disagree": 5, "too_close_to_tell": 1}, "on_each_pair's_order": {"agree": 18, "disagree": 2, "too_close_to_tell": 8}, "mean_difference": -0.34, "mean_absolute_difference_as_percent_of_the_mean_size": 130.8, "mean_absolute_difference_in_changes_between_members_as_percent_of_their_mean_size": 54.3}, "HSE06, relaxed against r²SCAN": {"on_each_member's_sign": {"agree": 8, "disagree": 0}, "on_each_pair's_order": {"agree": 21, "disagree": 0, "too_close_to_tell": 7}, "mean_difference": 0.185, "mean_absolute_difference_as_percent_of_the_mean_size": 71.2, "mean_absolute_difference_in_changes_between_members_as_percent_of_their_mean_size": 19.4}}}, {"quantity": "the formation energy at charge −2, in eV", "methods_and_checks": ["Plane-wave PAW DFT in our DFT code, in periodic amorphous cells of about 72 metal atoms that a learned potential quenched and r²SCAN relaxed. r²SCAN found the structures, and the hybrids are single points there. DD-PBE0 has 1/ε∞ of exact exchange, and HISS is a double range-separated hybrid. Each site is an O that was chosen beside its cell's widest void. \"HSE06, relaxed\" is no single point, but has each structure converged again in HSE06. At each charge DFT relaxed starting structures about the site. Where a first round of those gave a form of the wanted sort, with an even number of electrons, a learned potential proposed more. The lowest form of that sort was taken, which needn't be the lowest in the cell. Where hops were searched, it then settled, step by step, into any lower minimum that it reaches with its charge kept, either over less than 0.2 eV or, if that minimum is no hop away, by a way no higher than its lowest hop. The film wasn't annealed about it. The two added O stay bonded: as a molecule at 0, a superoxide at −1 and a peroxide at −2. Unlike other even forms, the molecule was relaxed with spin, as a triplet, and has to keep at least 1.4 of its spin of 2 on its own atoms. Two separate added O may lie lower, and so may the charge −4, as two oxide ions. The first starts lay within about 3.5 Å of the chosen O, and were followed wherever they relaxed to. No dispersion correction was added, which would lower a molecule's energy in the film. Its turning and rattling are treated as harmonic vibrations, which is crude in a wide void. A formation energy has the Fermi level at the same method's conduction edge, counts O from ½O₂ at rest, and has Kumagai and Oba's correction for a charge's images. A level (q/q′) is the Fermi level at which those charges' lowest forms tie. Unless they say otherwise, levels are counted from the same method's conduction edge in the perfect cell, with its atoms at rest, so a positive one is in the band. The valence edge is that cell's highest filled level, and a level under it means that the holes would rather be in the band. Two charges' forms may lie at different places, and what is calculated from both then includes the energy of that move. A site that has no such form, as one that traps nothing, has no value. At 30 sites of ten such defects in three compositions, r²SCAN's search was repeated with up to twice the starts and other random shakes. Of their 55 forms, 51 kept their energy within 0.05 eV. The other four differed by 0.3 to 0.5 eV (20 to 35% of r²SCAN's mean gap), two each way, so a search can miss a lower form. In cells four times as large, relaxed again in r²SCAN at the lower cutoff and with no new search, 55 formation energies moved by 0.13 eV, and 39 levels by 0.12 (root mean squares; both about 9% of that gap). Those of charged added O, of two holes and of two trapped electrons moved by up to 0.5. At the same structures, 16 r²SCAN levels differed in VASP by 0.04 eV, and 47 formation energies by 0.08 (root mean squares; 3 and 6% of that gap). From each method's conduction edge, 27 two-electron levels of added O, and of N, F or Cl in an O's place, lay on average 0.60 eV higher in r²SCAN than in the RPA with G₀W₀'s edge, and 0.42 higher in HSE06 (20 and 14% of G₀W₀'s gap). DD-PBE0's and HISS's differed from the RPA's by 2 and 4% of it (root mean squares). No energy or level of this defect in an amorphous film was compared with a measurement, so those and their trends with composition are unchecked. We found no sound measured energy of a peroxide of In, Ga or Zn. In crystals, the enthalpies of making Li₂O₂, SrO₂ and BaO₂ from their metals' oxides and O₂ were compared with measured ones, at 298 K and with r²SCAN's harmonic modes. HSE06's were too high by 0.29 eV for each added O (a root mean square; 49% of their size), which misses our bar of 0.2 eV, DD-PBE0's by 49%, HISS's by 41% and r²SCAN's by 27%. HSE06's changes between metals were off by 17% of the measured changes, within our bar of 50%. HSE06's gap of amorphous InGaZnO₄ is 21% under measured ones, and DD-PBE0's and HISS's are 8 to 9% over."], "members": [{"member": "cell 1, site 96", "r²SCAN": -0.28, "HSE06": -0.34, "DD-PBE0": -1.21, "HISS": -1.55, "HSE06, relaxed": -0.44}, {"member": "cell 2, site 127", "r²SCAN": -0.1, "HSE06": -0.05, "DD-PBE0": -0.87, "HISS": -0.9, "HSE06, relaxed": -0.12}, {"member": "cell 3, site 87", "r²SCAN": -0.24, "HSE06": -0.18, "DD-PBE0": -1.02, "HISS": -1.17, "HSE06, relaxed": -0.27}, {"member": "cell 4, site 124", "r²SCAN": 0.54, "HSE06": 0.63, "DD-PBE0": -0.18, "HISS": -0.27, "HSE06, relaxed": 0.56}, {"member": "cell 5, site 153", "r²SCAN": 0.2, "HSE06": 0.22, "DD-PBE0": -0.61, "HISS": -0.82, "HSE06, relaxed": 0.15}, {"member": "cell 6, site 103", "r²SCAN": 0.25, "HSE06": 0.23, "DD-PBE0": -0.62, "HISS": -0.85, "HSE06, relaxed": 0.16}, {"member": "cell 7, site 129", "r²SCAN": 0.0, "HSE06": 0.08, "DD-PBE0": -0.75, "HISS": -0.88, "HSE06, relaxed": -0.03}, {"member": "cell 8, site 78", "r²SCAN": -0.1, "HSE06": -0.06, "DD-PBE0": -0.91, "HISS": -1.12, "HSE06, relaxed": -0.14}], "agreement": {"margin": 0.05, "all methods": {"on_each_member's_sign": {"agree": 3, "disagree": 4, "too_close_to_tell": 1}, "on_each_pair's_order": {"agree": 21, "disagree": 0, "too_close_to_tell": 7}}, "HSE06 against r²SCAN": {"on_each_member's_sign": {"agree": 6, "disagree": 0, "too_close_to_tell": 2}, "on_each_pair's_order": {"agree": 25, "disagree": 0, "too_close_to_tell": 3}, "mean_difference": 0.0325, "mean_absolute_difference_as_percent_of_the_mean_size": 24.6, "mean_absolute_difference_in_changes_between_members_as_percent_of_their_mean_size": 18.3}, "DD-PBE0 against r²SCAN": {"on_each_member's_sign": {"agree": 4, "disagree": 3, "too_close_to_tell": 1}, "on_each_pair's_order": {"agree": 25, "disagree": 0, "too_close_to_tell": 3}, "mean_difference": -0.805, "mean_absolute_difference_as_percent_of_the_mean_size": 376.6, "mean_absolute_difference_in_changes_between_members_as_percent_of_their_mean_size": 24.2}, "HISS against r²SCAN": {"on_each_member's_sign": {"agree": 4, "disagree": 3, "too_close_to_tell": 1}, "on_each_pair's_order": {"agree": 21, "disagree": 0, "too_close_to_tell": 7}, "mean_difference": -0.979, "mean_absolute_difference_as_percent_of_the_mean_size": 457.9, "mean_absolute_difference_in_changes_between_members_as_percent_of_their_mean_size": 57.1}, "HSE06, relaxed against r²SCAN": {"on_each_member's_sign": {"agree": 7, "disagree": 0, "too_close_to_tell": 1}, "on_each_pair's_order": {"agree": 25, "disagree": 0, "too_close_to_tell": 3}, "mean_difference": -0.05, "mean_absolute_difference_as_percent_of_the_mean_size": 25.7, "mean_absolute_difference_in_changes_between_members_as_percent_of_their_mean_size": 18.3}}}, {"quantity": "the barrier of the lowest hop found at charge 0 (O₂ moves to another place), in eV", "methods_and_checks": ["Plane-wave PAW DFT in our DFT code, in periodic amorphous cells of about 72 metal atoms that a learned potential quenched and r²SCAN relaxed. r²SCAN found the structures, and the hybrids are single points there. DD-PBE0 has 1/ε∞ of exact exchange, and HISS is a double range-separated hybrid. Each site is an O that was chosen beside its cell's widest void. \"HSE06, relaxed\" is no single point, but has each structure converged again in HSE06. At each charge DFT relaxed starting structures about the site. Where a first round of those gave a form of the wanted sort, with an even number of electrons, a learned potential proposed more. The lowest form of that sort was taken, which needn't be the lowest in the cell. Where hops were searched, it then settled, step by step, into any lower minimum that it reaches with its charge kept, either over less than 0.2 eV or, if that minimum is no hop away, by a way no higher than its lowest hop. The film wasn't annealed about it. The two added O stay bonded: as a molecule at 0, a superoxide at −1 and a peroxide at −2. Unlike other even forms, the molecule was relaxed with spin, as a triplet, and has to keep at least 1.4 of its spin of 2 on its own atoms. Two separate added O may lie lower, and so may the charge −4, as two oxide ions. The first starts lay within about 3.5 Å of the chosen O, and were followed wherever they relaxed to. No dispersion correction was added, which would lower a molecule's energy in the film. Its turning and rattling are treated as harmonic vibrations, which is crude in a wide void. A hop moves the defect by over 1.5 Å, or changes which anions are bonded to each other. It keeps its charge all the way, and in r²SCAN has a barrier back of at least 0.15 eV. Ways on which the charge leaves for a band weren't aimed at, and don't count. A hop may only cross the void that it's in, and leaving that can take several times as much, so the lowest doesn't show how mobile it is. It starts beside its cell's widest void, so the barriers to leaving that are probably higher than those between narrower places. Only the triplet's moves to other voids were aimed at, and at most sites only to those in which the molecule has at least 1.6 of its spin. That shuts out narrow voids, and any where it shares its spin with the film's O. A way counts if it keeps 1.4 at every minimum, though it may have less at a saddle. Splitting, or bonding to the film's O as a singlet, may be easier. A hop's barrier is r²SCAN's highest saddle over the start, with no zero-point energy or correction for images. Where it has several, those within 0.1 eV of that one were tested too, and some lower ones, as where its prefactor is large. Its rate adds the waiting time over any of them that lengthens the wait by a quarter or more in some method. An untested one may still be the slowest. A rate is along that one way, and counts no time in any minimum but the start. A hop's end may fall further. A single hop may be undone, so these aren't the activation energies of diffusion. A hop is a site's lowest of its sort in r²SCAN, even where the defect would sooner ionise. A site has no value where none of that sort was converged, and may have none where its search suggests a lower one, so those that have one needn't be typical. Nor has it one in a method in which the hop is shallow, with a filled level at its start or a counted saddle over the conduction edge or within 0.3 eV of it. Of a site's hops that end with the same sort of bonds among anions, only the lowest counts, and none does where a lower way was left unjoined. At 14 sites of seven such defects in two compositions, r²SCAN's search was repeated with about twice the starts and paths. Two, of F and Cl in an O's place, found lower starts and hadn't ended. Of the others' 14 lowest barriers, eight stayed within 0.05 eV, and six fell, by 3 to 23%, so a lower hop is often missed. Converged again in cells four times as large, in r²SCAN at the lower cutoff, 13 barriers moved by 0.06 eV (root mean square; 4% of their mean), and one of them by about 20%. Another, which moves 26 atoms, didn't converge there. At the same structures, 94 r²SCAN barriers, none of them O₂'s, differed in VASP by 0.05 eV (root mean square; 4% of their mean), and the oxide ion's by 9%. Against the RPA at the same structures, 131 barriers of F, Cl, N₂ and the oxide ion differed by 8% in r²SCAN, 4% in HSE06, 5% in DD-PBE0 and 14% in HISS (root mean squares, over their mean of 1.3 eV). These defects' prefactors weren't tested, and nor was the harmonic approximation. We know of no measured barrier or rate that is surely this defect's, so these values are unchecked."], "members": [{"member": "cell 2, site 127", "note": "With electrons at the conduction edge, in some method it may sooner change its charge.", "r²SCAN": 1.87, "HSE06": 1.87, "DD-PBE0": 1.86, "HISS": 1.88, "HSE06, relaxed": 1.87}, {"member": "cell 3, site 87", "note": "With electrons at the conduction edge, in some method it may sooner change its charge.", "r²SCAN": 1.82, "HSE06": 1.99, "DD-PBE0": 2.01, "HISS": 2.16, "HSE06, relaxed": 1.99}, {"member": "cell 4, site 124", "note": "With electrons at the conduction edge, in some method it may sooner change its charge.", "r²SCAN": 1.94, "HSE06": 2.07, "DD-PBE0": 2.08, "HISS": 2.16, "HSE06, relaxed": 2.04}, {"member": "cell 5, site 153", "note": "With electrons at the conduction edge, in some method it may sooner change its charge.", "r²SCAN": 0.68, "HSE06": 0.66, "DD-PBE0": 0.66, "HISS": 0.61, "HSE06, relaxed": 0.66}, {"member": "cell 6, site 103", "note": "With electrons at the conduction edge, in some method it may sooner change its charge.", "r²SCAN": 0.67, "HSE06": 0.83, "DD-PBE0": 0.86, "HISS": 1.04, "HSE06, relaxed": 0.84}, {"member": "cell 7, site 129", "note": "With electrons at the conduction edge, in some method it may sooner change its charge.", "r²SCAN": 2.53, "HSE06": 2.74, "DD-PBE0": 2.78, "HISS": 3.04, "HSE06, relaxed": 2.74}], "agreement": {"margin": 0.05, "all methods": {"on_each_member's_sign": {"agree": 6, "disagree": 0}, "on_each_pair's_order": {"agree": 12, "disagree": 0, "too_close_to_tell": 3}}, "HSE06 against r²SCAN": {"on_each_member's_sign": {"agree": 6, "disagree": 0}, "on_each_pair's_order": {"agree": 13, "disagree": 0, "too_close_to_tell": 2}, "mean_difference": 0.108, "mean_absolute_difference_as_percent_of_the_mean_size": 7.3, "mean_absolute_difference_in_changes_between_members_as_percent_of_their_mean_size": 12.9}, "DD-PBE0 against r²SCAN": {"on_each_member's_sign": {"agree": 6, "disagree": 0}, "on_each_pair's_order": {"agree": 13, "disagree": 0, "too_close_to_tell": 2}, "mean_difference": 0.123, "mean_absolute_difference_as_percent_of_the_mean_size": 8.4, "mean_absolute_difference_in_changes_between_members_as_percent_of_their_mean_size": 15.2}, "HISS against r²SCAN": {"on_each_member's_sign": {"agree": 6, "disagree": 0}, "on_each_pair's_order": {"agree": 12, "disagree": 0, "too_close_to_tell": 3}, "mean_difference": 0.23, "mean_absolute_difference_as_percent_of_the_mean_size": 16.0, "mean_absolute_difference_in_changes_between_members_as_percent_of_their_mean_size": 31.2}, "HSE06, relaxed against r²SCAN": {"on_each_member's_sign": {"agree": 6, "disagree": 0}, "on_each_pair's_order": {"agree": 12, "disagree": 0, "too_close_to_tell": 3}, "mean_difference": 0.105, "mean_absolute_difference_as_percent_of_the_mean_size": 7.0, "mean_absolute_difference_in_changes_between_members_as_percent_of_their_mean_size": 13.2}}}]}